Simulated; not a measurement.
{"property": "capture of carriers at a defect's level", "host": "4H-SiC", "formula": "SiC", "space_group": "P6_3mc", "defect": "B on a site of C next to a vacancy of Si", "symbol": "B_C–v_Si", "level": "(-1/-2)", "lies_on": "the hexagonal site of Si and the quasi-cubic site of C", "series": ["Capture at the levels of B_C–v_Si in 4H-SiC", "Capture at the (-1/-2) level of B_C in 4H-SiC, alone and with a neighbouring defect", "Capture at the (-1/-2) level of v_Si in 4H-SiC, alone and with a neighbouring defect"], "method": "Every value is calculated by DFT, and not measured, in our plane-wave PAW DFT code. Each is under its method's name: the screened hybrid HSE06; DD-r²SCAN, which is r²SCAN with a share of 1/ε∞ = 0.151 of unscreened exact exchange; the middle-range hybrid HISS; or plain r²SCAN, whose gap is too narrow. The cell has 160 sites, on r²SCAN's lattice, with a shifted 2×2×2 k-mesh and smooth cutoffs centred on 390 eV (HSE06, DD-r²SCAN, HISS and r²SCAN). Each charge's start came from a search of many sites, shapes and spins in r²SCAN and HSE06, on an earlier build. HSE06 relaxed those starts. To find two states that a downhill path joins, one charge's structure is then given the other charge and relaxed. Each method relaxed both states at those spins, and followed each along the line through the minima, with closed shells kept unpolarised. Lower electronic states were searched for at both minima's structures, and not at the other points. The points take a looser SCF tolerance than the default, which moved a test's energy by under 0.2 meV. Where the carrier leaves its orbital on the defect, the difference of the two curves is extended as a straight line. Levels have Kumagai and Oba's correction (Phys. Rev. B 89, 195205), and count from that method's own band edges. The ions beyond the cell are added, as a second vibration that a point charge displaces, to the relaxation energies, Huang–Rhys factors, light, barriers and cross-sections. Cross-sections follow Alkauskas, Yan and Van de Walle (Phys. Rev. B 90, 075202), on each method's anharmonic curves. All take HSE06's electron–phonon coupling with the bands within 26 meV of the edge, uncorrected for the cell's charge, and a point charge's Sommerfeld factor at HSE06's harmonic mean mass. That analysis is by our own code. There is no spin–orbit coupling, dispersion term, vibrational entropy or narrowing of the gap by vibrations.", "lab_check": {"result": "This kind missed most of the marks that were set before it was compared with measurements. Only its levels passed. The figures are HSE06's, mostly for Si, Ge and GaN, and no gate oxide or silicon nitride was checked.", "levels": "Passed in HSE06 and DD-r²SCAN, and missed in the other two. 55 of 57 were found, and missed by 0.13 eV on average (10% of the gap), and by up to 0.67. DD-r²SCAN's missed by 0.13, HISS's by 0.18 and r²SCAN's by 0.28. Differences within a host missed by 0.14 eV, which is 90% of their mean size, though those over 0.2 eV had the right sign in 93% of pairs. The only three in oxides (Ga₂O₃ and ZnO) were all about 0.4 eV too shallow (34 to 71% of their depth). HSE06's gaps of GaN and AlN are 8% too narrow, and the other hybrids' 5 to 16% too wide. Oxides' gaps may be further off.", "relaxation_energies": "Missed. 20 were too large by 0.17 eV on average (53% of the measured mean), as an offset and not a factor, and the other hybrids' were larger still. In GaN about 0.07 eV of that comes from how the measured ones are defined. Changes within a host were good to 28%, and those over 0.1 eV had the right sign in 96% of pairs. Ten phonon energies were 37% too low, largely as they leave out the ions beyond the cell.", "light": "Missed. All 16 energies were too low, by 0.45 eV on average (17%; DD-r²SCAN's missed by 12% and HISS's by 11%) and by up to 1.3 in ZnO, though changes over 0.2 eV within a host all had the right sign. Ten widths in GaN were within 11% on average, but their order was unreliable.", "cross_sections": "Missed badly. 30 of 44 got a value. The 16 that release under three times their relaxation energy were off by a median factor of 10, and by up to 10⁵. The other 14 were off by a median factor of about 6,000, and by up to 10¹⁰ or more, nearly all too low, as were all 7 at attractive centres.", "barriers": "Missed. The cross-sections' own had a value for only 11, which missed by 0.02 eV on average, or as much as their size. Of the 16 classical barriers on the curves, 8 were under 0.1 eV, and the rest were 0.12 to 2.3 eV. So a high barrier or a small cross-section here doesn't show that the real capture is slow."}, "known_error": "A random sample, of 69 levels of 25 defects, was repeated in HSE06 in a cell about twice as large, at one k-point. In gaps over 2 eV the levels moved by 0.3% of the gap on average, the relaxation energies by 1.5% of their mean and the barriers by 5% of theirs. In narrower gaps those were 1.3%, 7% and 27%, the last mostly in a few cases. Cross-sections typically moved under twofold, but at worst by over 10⁵ (in Ge). By the later, fuller set of those repeats, about one in nine distances between the minima, and one in seven Huang–Rhys factors, moved by 10% or more. Searching 26 crossings in all coordinates changed their barriers by about 20% of their mean, and lowered 5 by over 0.1 eV. In a small cell, VASP's HSE06 repeated 172 sums of the two relaxation energies to 0.3% of their mean in the wider gaps, and to 0.5% in the narrower. In one more it ended in another electronic state, and was 55% higher. A barrier that rests on an extended curve is rough. Searching 61 defects again, with three times the random moves, found a lower state at 7 of their 183 stable charges (4%).", "definitions": "Q is the mass-weighted distance along the straight line from the higher charge's minimum (x = 0) to the lower's (x = 1). A charge's relaxation energy is its energy at the other's structure above its own minimum. Its phonon energy is from the cell's curvature along Q about that minimum, and its Huang–Rhys factor counts the phonons in its relaxation. A barrier on the curves is the least classical energy at which the two states meet, with the carrier at its band's edge. Tunnelling or a crossing off the line can make a real activation energy far lower, and a repulsive centre's field adds to it. Marcus's is (released − λ)²/4λ, for the mean relaxation energy λ, where the two are within twofold. A capture is inverted if it releases more than the final charge's relaxation energy. Light's energies are vertical ones, between the level and that band's edge. They're given where they lie in the gap and both charges keep the carrier on the defect, and don't show that it glows. A width is at half height, for a Gaussian. It takes one vibration along the line for all those in the cell, and so is narrower than they would give wherever soft and stiff ones both take part. A cross-section is for direct capture by many phonons alone, into one final structure, and is the coefficient over √(3kT/m), with the density-of-states mass. It leaves out capture through excited or hydrogen-like states, other vibrations, Auger capture and light, so a real one can be far larger. The carrier is taken to be in its band, though many oxides trap holes by themselves. A host's atom between the sites, with an empty site beside it, has sometimes just swung aside by about 1 Å, with its bonds whole. A small v is a vacancy.", "notes_with_values_in_HSE06_unless_they_name_another_method": ["Some of these results are doubtful; see the notes after them."], "band_gap_eV": {"HSE06": 3.14, "DD-r²SCAN": 3.5, "HISS": 3.68, "r²SCAN": 2.61}, "level_above_valence_band_eV": {"HSE06": 2.36, "DD-r²SCAN": 2.55, "HISS": 2.76, "r²SCAN": 1.98}, "distance_between_the_minima_u½Å": {"HSE06": 0.81, "DD-r²SCAN": 0.85, "HISS": 0.9, "r²SCAN": 0.75}, "longest_move_of_an_atom_Å": {"HSE06": 0.06, "DD-r²SCAN": 0.06, "HISS": 0.07, "r²SCAN": 0.06}, "part_of_each_relaxation_energy_from_ions_beyond_the_cell_eV": 0.09, "states": [{"charge": -1, "net_spin_μB": 2, "structure_in_HSE06": "One B lies on a 4-fold site of C, with 3 Si at 1.94 to 1.95 Å. A 4-fold site of Si is empty, 1.86 Å from the B.", "relaxation_energy_eV": {"HSE06": 0.33, "DD-r²SCAN": 0.36, "HISS": 0.41, "r²SCAN": 0.31}, "phonon_energy_meV": {"HSE06": 55, "DD-r²SCAN": 56, "HISS": 57, "r²SCAN": 56}, "Huang_Rhys_factor": {"HSE06": 5.2, "DD-r²SCAN": 5.6, "HISS": 6.4, "r²SCAN": 4.6}}, {"charge": -2, "net_spin_μB": 1, "structure_in_HSE06": "One B lies on a 4-fold site of C, with 3 Si at 1.93 to 1.94 Å. A 4-fold site of Si is empty, 1.87 Å from the B.", "relaxation_energy_eV": {"HSE06": 0.34, "DD-r²SCAN": 0.37, "HISS": 0.44, "r²SCAN": 0.31}, "phonon_energy_meV": {"HSE06": 59, "DD-r²SCAN": 59, "HISS": 62, "r²SCAN": 59}, "Huang_Rhys_factor": {"HSE06": 4.9, "DD-r²SCAN": 5.5, "HISS": 6.4, "r²SCAN": 4.4}}], "electron_capture": {"reaction": "B_C–v_Si(-1) + e⁻ → B_C–v_Si(-2)", "centre": "repulsive", "energy_released_eV": {"HSE06": 0.78, "DD-r²SCAN": 0.95, "HISS": 0.93, "r²SCAN": 0.63}, "barrier_rests_on_an_extended_curve_in": "HSE06, DD-r²SCAN, HISS and r²SCAN", "barrier_on_the_curves_eV": {"DD-r²SCAN": "0.2 to 0.3, by where the extension begins"}, "Marcus's_barrier_eV": {"HSE06": 0.15, "DD-r²SCAN": 0.23, "HISS": 0.15, "r²SCAN": 0.08}, "emitted_light_eV": {"HSE06": 0.44, "DD-r²SCAN": 0.58, "HISS": 0.48, "r²SCAN": 0.32}, "absorbed_light_that_frees_the_carrier_eV": {"HSE06": 1.11, "DD-r²SCAN": 1.31, "HISS": 1.33, "r²SCAN": 0.93}, "direct_multiphonon_cross_section_at_300_K_cm²": {"HSE06": 1.4e-18, "HISS": 1.2e-18, "r²SCAN": 2.2e-18}, "its_range_among_the_hybrids_in_decades": 0.1, "in_HSE06": {"coupling_eV_per_u½Å": 0.024, "coupling_taken_at": "B_C–v_Si(-2)", "Sommerfeld_factor_at_300_K": 0.014, "coefficient_at_300_K_cm³_per_s": 2.8e-11, "cross_section_cm²": {"150 K": 3.2e-19, "450 K": 3.3e-18}, "its_activation_energy_near_300_K_eV": 0.05}}, "hole_capture": {"reaction": "B_C–v_Si(-2) + h⁺ → B_C–v_Si(-1)", "centre": "attractive", "energy_released_eV": {"HSE06": 2.36, "DD-r²SCAN": 2.55, "HISS": 2.76, "r²SCAN": 1.98}, "barrier_rests_on_an_extended_curve_in": "r²SCAN", "barrier_on_the_curves_eV": {"HSE06": "over 2.5", "DD-r²SCAN": "over 2.5", "HISS": "over 2.5", "r²SCAN": "over 2.5"}, "Marcus's_barrier_eV": {"HSE06": "over 2.5", "DD-r²SCAN": "over 2.5", "HISS": "over 2.5", "r²SCAN": 2.29}, "emitted_light_eV": {"HSE06": 2.03, "DD-r²SCAN": 2.19, "HISS": 2.35, "r²SCAN": 1.67}, "its_width_at_0_K_eV": {"HSE06": 0.37, "DD-r²SCAN": 0.38, "HISS": 0.4, "r²SCAN": 0.36}, "absorbed_light_that_frees_the_carrier_eV": {"HSE06": 2.7, "DD-r²SCAN": 2.92, "HISS": 3.2, "r²SCAN": 2.29}, "doubts_on_the_cross_section": "In HSE06 the capture releases over three times its relaxation energy, where one vibration gives far too little, and other routes usually take over. An attractive centre often captures much faster through its hydrogen-like states.", "direct_multiphonon_cross_section_at_300_K_cm²": {"HSE06": "under 1e-24", "DD-r²SCAN": "under 1e-24", "HISS": "under 1e-24", "r²SCAN": 5.7e-24}, "in_HSE06": {"coupling_eV_per_u½Å": 0.05, "coupling_taken_at": "B_C–v_Si(-2)", "Sommerfeld_factor_at_300_K": 27.0}}, "agreement_between_methods": {"the_level_lies": {"in the gap's upper half": "HSE06, DD-r²SCAN, HISS and r²SCAN"}, "the_lower_barrier_on_the_curves_is": {"the electron's": "HSE06, HISS and r²SCAN"}, "the_electron's_capture_is": {"inverted": "HSE06, DD-r²SCAN, HISS and r²SCAN"}, "the_hole's_capture_is": {"inverted": "HSE06, DD-r²SCAN, HISS and r²SCAN"}, "range_of_λ_among_the_hybrids_as_percent_of_its_mean": 24}, "atoms_in_HSE06": {"orbital_that_takes_the_carrier": "By Löwdin's projections at x = 0.5 and one k-point, which can make like atoms differ, it has 36% on C3 (mostly p) and 35% on C1 (mostly p), and 4% on the half of the atoms that is furthest from the defect.", "bonds_and_near_distances_that_change_most_Å_from_-1_to_-2": ["C2–B1 3.158 → 3.219", "C3–B1 3.165 → 3.117", "C3–Si9 1.843 → 1.795", "C1–Si6 1.843 → 1.801", "Si7–C1 1.836 → 1.793", "C1–B1 3.157 → 3.119", "C3–Si8 1.839 → 1.808", "Si4–C3 1.847 → 1.816", "C1–Si5 1.843 → 1.819"], "shortest_distances_between_a_vacancy's_neighbours_Å": ["C–B 3.16 → 3.12 (3.09 in the perfect crystal)", "C–B 3.16 → 3.12 (3.08 in the perfect crystal)", "C–B 3.16 → 3.22 (3.08 in the perfect crystal)", "C–C 3.32 → 3.29 (3.09 in the perfect crystal)", "C–C 3.31 → 3.32 (3.09 in the perfect crystal)", "C–C 3.32 → 3.33 (3.08 in the perfect crystal)"], "columns": "atom | place at x = 0, in Å from the defect's middle | move to x = 1, in Å | moments at x = 0 and 1, in μB | Bader charges likewise", "nearest_atoms": ["B1 | 0.00 -0.88 -0.31 | -0.01 -0.01 0.00 | -0.07 -0.01 | -1.96 -1.93", "Si1 | -1.60 -1.75 0.36 | -0.01 0.00 0.00 | -0.01 0.00 | 2.72 2.72", "Si2 | 1.60 -1.76 0.36 | -0.01 0.01 0.01 | 0.00 0.00 | 2.72 2.71", "Si3 | 0.00 -0.84 -2.25 | -0.01 0.01 0.01 | 0.00 0.00 | 2.73 2.73", "C1 | 0.00 0.85 2.33 | 0.02 -0.02 -0.03 | 0.46 0.06 | -2.37 -2.68", "C2 | 1.66 1.81 -0.37 | 0.04 0.03 -0.02 | 0.46 0.53 | -2.36 -2.30", "C3 | -1.66 1.81 -0.38 | 0.04 -0.03 -0.01 | 0.46 0.06 | -2.36 -2.68", "Si4 | -1.53 3.52 0.31 | 0.00 -0.05 -0.02 | 0.04 0.01 | 2.86 2.85", "Si5 | -1.54 1.75 2.80 | 0.05 -0.03 -0.02 | 0.04 0.01 | 2.87 2.86", "Si6 | 1.54 1.75 2.81 | -0.03 -0.03 0.00 | 0.04 0.01 | 2.87 2.86", "Si7 | 0.00 -0.92 2.81 | 0.01 0.04 0.01 | 0.04 0.01 | 2.87 2.87", "Si8 | -3.08 0.87 0.31 | 0.04 0.03 -0.03 | 0.04 0.01 | 2.87 2.86", "Si9 | -1.54 1.76 -2.21 | -0.02 0.01 0.03 | 0.04 0.00 | 2.88 2.88"]}, "curves_in_HSE06": {"columns": "x | Q in u½Å | the cell's energy in eV above its own minimum, of B_C–v_Si(-1) | of B_C–v_Si(-2). Brackets mark a point that the curve leaves out, as one charge's electrons are changing their state there or before it, and a dash one that wasn't obtained.", "points": ["-3.37 | -2.72 | 2.597 | –", "-2.46 | -1.99 | 1.398 | –", "-1.60 | -1.29 | 0.596 | –", "-0.76 | -0.61 | 0.136 | (0.505)", "0.00 | 0.00 | 0.000 | (0.247)", "0.25 | 0.20 | 0.015 | 0.147", "0.50 | 0.40 | 0.061 | 0.066", "0.75 | 0.61 | 0.137 | 0.017", "1.00 | 0.81 | 0.246 | 0.000", "1.73 | 1.39 | 0.749 | 0.145", "2.47 | 2.00 | 1.561 | 0.608", "3.22 | 2.60 | 2.679 | 1.406", "4.00 | 3.23 | 4.155 | 2.605"]}, "host_crystal": {"primitive_cell_Å": ["3.0779 0.0000 0.0000", "-1.5390 2.6655 0.0000", "0.0000 0.0000 10.0772"], "supercell_matrix": [[0, 4, 0], [2, -1, -1], [-5, -2, 0]], "nearest_image_Å": 12.3, "means_over_directions_in_r²SCAN": {"optical_permittivity": 6.64, "static_permittivity": 10.0, "mean_longitudinal_optical_phonon_meV": 121}, "masses_of_one_band_and_valley_in_HSE06": {"electron": {"density_of_states": 0.35, "harmonic_mean": 0.34}, "hole": {"density_of_states": 1.6, "harmonic_mean": 0.68}}}, "notes_on_the_results": {"notes_with_values_in_HSE06_unless_they_name_another_method": ["The search for starts, in HSE06 or r²SCAN, met a state well under its own lowest B_C–v_Si(-1), at this charge or another, in which the host had rearranged further or another defect had formed. That state wasn't taken as a start.", "The search for starts, in HSE06 or r²SCAN, met a state well under its own lowest B_C–v_Si(-2), at this charge or another, in which the host had rearranged further or another defect had formed. That state wasn't taken as a start.", "In HSE06 and DD-r²SCAN the carrier changes its orbital on the defect between the minima. The curves keep to one orbital, so barriers beyond that change are less sure.", "In DD-r²SCAN the range of the electron's barrier includes an extension from a point at which two orbitals seem to mix, which tends to be too high."]}, "run_times": ["HSE06 relaxation and search for lower electronic states in our DFT code, 3 runs (159 atoms): 24 to 34 s each on one H100.", "HSE06 in our DFT code: both charges' relaxations, the points of both curves, and the searches for lower electronic states (159 atoms): 217 s on one H100.", "HSE06 relaxation of the perfect supercell, and band edges in the primitive cell, in our DFT code (160 atoms): 12 s on one H200.", "HSE06 electron–phonon couplings with the band edges in our DFT code (159 atoms): 136 s on one H100.", "DD-r²SCAN in our DFT code: both charges' relaxations, the points of both curves, and the searches for lower electronic states (159 atoms): 227 s on one H100.", "DD-r²SCAN relaxation of the perfect supercell, and band edges in the primitive cell, in our DFT code (160 atoms): 15 s on one H100.", "HISS in our DFT code: both charges' relaxations, the points of both curves, and the searches for lower electronic states (159 atoms): 295 s on one H100.", "HISS relaxation of the perfect supercell, and band edges in the primitive cell, in our DFT code (160 atoms): 33 s on one H200.", "r²SCAN in our DFT code: both charges' relaxations, the points of both curves, and the searches for lower electronic states (159 atoms): 984 s on 32 vCPUs (Intel Xeon 6975P-C).", "r²SCAN relaxation of the perfect supercell, and band edges in the primitive cell, in our DFT code (160 atoms): 17 s on 32 vCPUs (AMD EPYC)."]}